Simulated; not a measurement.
{"formula": "MgTi2O5", "space_group": "C2/c", "property": "Seebeck coefficient against doping and temperature", "of": {"carriers": "electrons"}, "method": {"name": "Boltzmann equation at a constant relaxation time, on HSE06's bands with spin–orbit coupling, as our own script fitted them to its levels and r²SCAN's", "program": "The DFT code and BoltzTraP2 26.3.1", "known_error": "In our only tests with gaps over 1 eV in r²SCAN, on three oxides and TiCoSb, whose gaps reach 2.2 eV, it fell short of all 14 measured coefficients, typically by a third."}, "notes": ["BoltzTraP2 interpolated the bands from 367 k-points that symmetry leaves distinct, and misses further points near the edges by about 2 meV.", "Each mass is that of one parabolic band with as many electrons and the same conductivity or Seebeck coefficient.", "The values without an axis are for grains of all orientations side by side. In so low a symmetry the axes are the conductivity's principal ones, which are found anew at each doping and temperature.", "While one sign of carrier conducts, the coefficient depends on how the relaxation time changes with energy, and not on its length. The second set of values has scattering in proportion to the density of states, which in doped crystals missed measurements by more, nearly always falling short, and sometimes had the wrong sign.", "Doping only moves the Fermi level in the static crystal's bands, which is crude at 10²¹ per cm³. Phonon drag and polarons are left out, and whether the crystal can be so doped or so heated isn't calculated.", "The remaining notes are on the crystal's structure and ground state.", "In a wide-gap oxide of Ti, V, Nb, Ta, Mo or W, the gap in r²SCAN is typically 0 to 15% below the measured edge of absorption, by our tests."], "caution": "Some of these results are doubtful; see the notes after them.", "structure": {"cell": {"a": 10.004, "b": 5.124, "c": 7, "beta": 110.33}, "sites": [["Mg", "4a", 0, 0, 0], ["Ti", "8f", 0.1343, 0.4843, 0.2216], ["O", "4e", 0, 0.2171, 0.25], ["O", "8f", 0.0864, 0.3518, 0.9458], ["O", "8f", 0.1942, 0.173, 0.6638]], "relaxed_in": "r²SCAN", "starting_structure": "a calculated one from the Open Quantum Materials Database"}, "values": {"net_doping_per_cm3": [1e+18, 1e+19, 1e+20, 1e+21], "seebeck_coefficient_microvolt_per_K": {"300 K": [-680, -482, -287, -118], "600 K": [-772, -573, -376, -187], "900 K": [-815, -617, -419, -224]}, "seebeck_coefficient_with_scattering_by_density_of_states_microvolt_per_K": {"300 K": [-621, -423, -229, -66], "600 K": [-711, -512, -316, -130], "900 K": [-763, -565, -367, -175]}, "seebeck_coefficient_by_axis_microvolt_per_K": {"best conducting": {"300 K": [-679, -481, -286, -120], "600 K": [-772, -573, -376, -187], "900 K": [-815, -617, -419, -224]}, "second": {"300 K": [-685, -487, -292, -121], "600 K": [-783, -585, -388, -200], "900 K": [-827, -629, -431, -236]}, "third": {"300 K": [-680, -482, -287, -110], "600 K": [-756, -558, -360, -168], "900 K": [-797, -599, -400, -204]}}, "conductivity_over_relaxation_time_1e18_per_ohm_m_s": {"300 K": [0.012, 0.12, 1.2, 11], "600 K": [0.0096, 0.096, 0.95, 8.7], "900 K": [0.0075, 0.075, 0.75, 7.0]}, "conductivity_over_relaxation_time_by_axis_1e18_per_ohm_m_s": {"best conducting": {"300 K": [0.023, 0.23, 2.2, 19], "600 K": [0.018, 0.18, 1.8, 16], "900 K": [0.014, 0.14, 1.4, 13]}, "second": {"300 K": [0.0075, 0.075, 0.74, 6.6], "600 K": [0.0062, 0.062, 0.62, 5.8], "900 K": [0.0052, 0.052, 0.52, 4.9]}, "third": {"300 K": [0.0064, 0.064, 0.63, 5.5], "600 K": [0.0047, 0.047, 0.46, 4.1], "900 K": [0.0034, 0.034, 0.34, 3.1]}}, "fermi_level_above_the_conduction_band_bottom_eV": {"300 K": [-0.14, -0.08, -0.02, 0.07], "600 K": [-0.35, -0.23, -0.11, 0.03], "900 K": [-0.57, -0.4, -0.21, -0.02]}, "conductivity_mass_in_electron_masses": {"300 K": [2.3, 2.3, 2.3, 2.7], "600 K": [2.9, 2.9, 3.0, 3.3], "900 K": [3.7, 3.7, 3.8, 4.0]}, "seebeck_mass_in_electron_masses": {"300 K": [4.3, 4.3, 4.3, 4.4], "600 K": [4.3, 4.3, 4.3, 4.3], "900 K": [4.0, 4.0, 4.0, 3.9]}, "highest_power_factor_over_relaxation_time_1e10_W_per_m_K2_s": {"300 K": 15, "600 K": 30, "900 K": 35}, "doping_at_that_power_factor_per_cm3": {"300 K": 6e+20, "600 K": 1e+21, "900 K": 1e+21}, "seebeck_coefficient_at_that_power_factor_microvolt_per_K": {"300 K": -147, "600 K": -187, "900 K": -224}, "gap_of_these_bands_eV": 4.35}, "ground_state": {"method": "r²SCAN", "program": "dft", "energy_above_hull_meV_per_atom": 23, "magnetic_order": "none"}, "notes_on_the_results": {"notes": ["The bands are r²SCAN's, corrected by a fit to HSE06's own levels at 42 k-points. Near the edges the fit misses a point that is left out of it by about 3 meV, on average.", "The bands have a gap of 4.35 eV, against a gap of 3.17 eV in r²SCAN with spin–orbit coupling.", "Within 0.3 eV of their bottom, the conduction bands have minima at the zone-boundary point k = (0.5, 0.5, −0.5) (2 valleys). Here k is in the reciprocal axes of the conventional cell. Valleys with a barrier of under 15 meV between them count as one.", "The highest power factor is sought among the dopings of 10¹⁷ to 10²¹ per cm³ that give the coefficient the carriers' own sign, and leave the Fermi level within 0.5 eV of the gap. At 600 and 900 K it is still rising at one of those limits.", "The remaining notes are on the crystal's structure and ground state.", "The crystal lies 23 meV per atom above another structure of this formula, one from the Materials Project in space group Cmcm."]}, "run_times": {"this_property": ["r²SCAN+SOC single point with band energies, 8 runs (16 atoms, 72 k-points): from 14 s (bands at 12 k-points) to 31 s (bands at 86 k-points) on 16 vCPUs (Intel Xeon), summing to 2.9 min.", "Gaussian-process model of a hybrid's correction to the bands, 3 runs: 3 to 4 s each on 4 vCPUs (Intel Xeon), summing to 11 s.", "HSE06+SOC single point with band energies, 2 runs (16 atoms, 30 k-points, light settings): 54 s (bands at 18 k-points) and 1.8 min (bands at 12 k-points) on 16 vCPUs.", "BoltzTraP2, band interpolation and Boltzmann transport (16 atoms, 17 bands, 367 irreducible k-points): 10 s on 4 vCPUs (Intel Xeon).", "BoltzTraP2, band interpolation and search for valleys (16 atoms, 17 bands, 367 irreducible k-points): 4 s on 4 vCPUs (Intel Xeon).", "Together these used 91 vCPU-minutes."]}}